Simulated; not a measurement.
{"property": "capture of carriers at a defect's level", "host": "β-Ga₂O₃", "formula": "Ga2O3", "space_group": "C2/m", "defect": "In on a site of Ga next to Li on a site of Ga", "symbol": "In_Ga–Li_Ga", "level": "(+2/+1)", "lies_on": "site 1 of Ga's 2 kinds (4 O at a mean 1.84 Å in the crystal) and site 2 of Ga's 2 kinds (6 O at a mean 2.00 Å in the crystal)", "series": ["Capture at the levels of In_Ga–Li_Ga in β-Ga₂O₃", "Capture at the (+2/+1) level of In_Ga in β-Ga₂O₃, alone and with a neighbouring defect", "Capture at the (+2/+1) level of Li_Ga in β-Ga₂O₃, alone and with a neighbouring defect"], "method": "Every value is calculated by DFT, and not measured, in our plane-wave PAW DFT code. Each is under its method's name: the screened hybrid HSE06; DD-r²SCAN, which is r²SCAN with a share of 1/ε∞ = 0.265 of unscreened exact exchange; the middle-range hybrid HISS; or plain r²SCAN, whose gap is too narrow. The cell has 170 sites, on r²SCAN's lattice, with one mean-value k-point and smooth cutoffs centred on 510 eV (HSE06 and HISS) and 540 eV (DD-r²SCAN and r²SCAN). Each charge's start came from a search of many sites, shapes and spins in r²SCAN and HSE06, on an earlier build. HSE06 relaxed those starts. To find two states that a downhill path joins, one charge's structure is then given the other charge and relaxed. Each method relaxed both states at those spins, and followed each along the line through the minima, with closed shells kept unpolarised. Lower electronic states were searched for at both minima's structures, and not at the other points. The points take a looser SCF tolerance than the default, which moved a test's energy by under 0.2 meV. Where the carrier leaves its orbital on the defect, the difference of the two curves is extended as a straight line. Levels have Kumagai and Oba's correction (Phys. Rev. B 89, 195205), and count from that method's own band edges. The ions beyond the cell are added, as a second vibration that a point charge displaces, to the relaxation energies, Huang–Rhys factors, light, barriers and cross-sections. Cross-sections follow Alkauskas, Yan and Van de Walle (Phys. Rev. B 90, 075202), on each method's anharmonic curves. All take HSE06's electron–phonon coupling with the bands within 26 meV of the edge, uncorrected for the cell's charge, and a point charge's Sommerfeld factor at HSE06's harmonic mean mass. That analysis is by our own code. There is no spin–orbit coupling, dispersion term, vibrational entropy or narrowing of the gap by vibrations.", "lab_check": {"result": "This kind missed most of the marks that were set before it was compared with measurements. Only its levels passed. The figures are HSE06's, mostly for Si, Ge and GaN, and no gate oxide or silicon nitride was checked.", "levels": "Passed in HSE06 and DD-r²SCAN, and missed in the other two. 55 of 57 were found, and missed by 0.13 eV on average (10% of the gap), and by up to 0.67. DD-r²SCAN's missed by 0.13, HISS's by 0.18 and r²SCAN's by 0.28. Differences within a host missed by 0.14 eV, which is 90% of their mean size, though those over 0.2 eV had the right sign in 93% of pairs. The only three in oxides (Ga₂O₃ and ZnO) were all about 0.4 eV too shallow (34 to 71% of their depth). HSE06's gaps of GaN and AlN are 8% too narrow, and the other hybrids' 5 to 16% too wide. Oxides' gaps may be further off.", "relaxation_energies": "Missed. 20 were too large by 0.17 eV on average (53% of the measured mean), as an offset and not a factor, and the other hybrids' were larger still. In GaN about 0.07 eV of that comes from how the measured ones are defined. Changes within a host were good to 28%, and those over 0.1 eV had the right sign in 96% of pairs. Ten phonon energies were 37% too low, largely as they leave out the ions beyond the cell.", "light": "Missed. All 16 energies were too low, by 0.45 eV on average (17%; DD-r²SCAN's missed by 12% and HISS's by 11%) and by up to 1.3 in ZnO, though changes over 0.2 eV within a host all had the right sign. Ten widths in GaN were within 11% on average, but their order was unreliable.", "cross_sections": "Missed badly. 30 of 44 got a value. The 16 that release under three times their relaxation energy were off by a median factor of 10, and by up to 10⁵. The other 14 were off by a median factor of about 6,000, and by up to 10¹⁰ or more, nearly all too low, as were all 7 at attractive centres.", "barriers": "Missed. The cross-sections' own had a value for only 11, which missed by 0.02 eV on average, or as much as their size. Of the 16 classical barriers on the curves, 8 were under 0.1 eV, and the rest were 0.12 to 2.3 eV. So a high barrier or a small cross-section here doesn't show that the real capture is slow."}, "known_error": "A random sample, of 69 levels of 25 defects, was repeated in HSE06 in a cell about twice as large, at one k-point. In gaps over 2 eV the levels moved by 0.3% of the gap on average, the relaxation energies by 1.5% of their mean and the barriers by 5% of theirs. In narrower gaps those were 1.3%, 7% and 27%, the last mostly in a few cases. Cross-sections typically moved under twofold, but at worst by over 10⁵ (in Ge). By the later, fuller set of those repeats, about one in nine distances between the minima, and one in seven Huang–Rhys factors, moved by 10% or more. Searching 26 crossings in all coordinates changed their barriers by about 20% of their mean, and lowered 5 by over 0.1 eV. In a small cell, VASP's HSE06 repeated 172 sums of the two relaxation energies to 0.3% of their mean in the wider gaps, and to 0.5% in the narrower. In one more it ended in another electronic state, and was 55% higher. A barrier that rests on an extended curve is rough. Searching 61 defects again, with three times the random moves, found a lower state at 7 of their 183 stable charges (4%).", "definitions": "Q is the mass-weighted distance along the straight line from the higher charge's minimum (x = 0) to the lower's (x = 1). A charge's relaxation energy is its energy at the other's structure above its own minimum. Its phonon energy is from the cell's curvature along Q about that minimum, and its Huang–Rhys factor counts the phonons in its relaxation. A barrier on the curves is the least classical energy at which the two states meet, with the carrier at its band's edge. Tunnelling or a crossing off the line can make a real activation energy far lower, and a repulsive centre's field adds to it. Marcus's is (released − λ)²/4λ, for the mean relaxation energy λ, where the two are within twofold. A capture is inverted if it releases more than the final charge's relaxation energy. Light's energies are vertical ones, between the level and that band's edge. They're given where they lie in the gap and both charges keep the carrier on the defect, and don't show that it glows. A width is at half height, for a Gaussian. It takes one vibration along the line for all those in the cell, and so is narrower than they would give wherever soft and stiff ones both take part. A cross-section is for direct capture by many phonons alone, into one final structure, and is the coefficient over √(3kT/m), with the density-of-states mass. It leaves out capture through excited or hydrogen-like states, other vibrations, Auger capture and light, so a real one can be far larger. The carrier is taken to be in its band, though many oxides trap holes by themselves. A host's atom between the sites, with an empty site beside it, has sometimes just swung aside by about 1 Å, with its bonds whole. A small v is a vacancy.", "notes_with_values_in_HSE06_unless_they_name_another_method": ["In this host HSE06 traps a hole with no defect, about 0.24 eV from its band's edge. So a defect binds one only by as much as its level is deeper than that.", "Some of these results are doubtful; see the notes after them."], "band_gap_eV": {"HSE06": 4.21, "DD-r²SCAN": 5.54, "HISS": 5.39, "r²SCAN": 3.02}, "level_above_valence_band_eV": {"HSE06": 1.05, "DD-r²SCAN": 1.74, "HISS": 1.66, "r²SCAN": 0.12}, "distance_between_the_minima_u½Å": {"HSE06": 3.95, "DD-r²SCAN": 3.87, "HISS": 3.86, "r²SCAN": 3.95}, "longest_move_of_an_atom_Å": {"HSE06": 0.92, "DD-r²SCAN": 0.93, "HISS": 0.92, "r²SCAN": 0.92}, "part_of_each_relaxation_energy_from_ions_beyond_the_cell_eV": 0.3, "states": [{"charge": 2, "net_spin_μB": 2, "structure_in_HSE06": "One O lies between the sites, with 1 O at 1.29 Å, 1 Li at 1.86 Å and 1 Ga at 2.04 Å. One In lies on a 6-fold site of Ga, with 6 O at 2.04 to 2.65 Å. One Li lies between the sites, with 4 O at 1.76 to 2.23 Å and 1 Ga at 2.58 Å. A 3-fold site of O is empty, 1.01 Å from the O, 4.61 Å from the In and 1.94 Å from the Li. A 4-fold site of Ga is empty, 1.22 Å from the O, 3.36 Å from the In and 1.11 Å from the Li. The two empty sites are 1.84 Å apart.", "relaxation_is_a_rough_one_from_an_extended_curve_in": "HSE06 and r²SCAN", "relaxation_energy_eV": {"HSE06": 1.64, "DD-r²SCAN": 1.81, "HISS": 1.92, "r²SCAN": 0.98}, "phonon_energy_meV": {"HSE06": 37, "DD-r²SCAN": 38, "HISS": 39, "r²SCAN": 35}, "Huang_Rhys_factor": {"HSE06": 40.0, "DD-r²SCAN": 43.0, "HISS": 46.0, "r²SCAN": 23.0}}, {"charge": 1, "net_spin_μB": 1, "structure_in_HSE06": "One In lies on a 6-fold site of Ga, with 6 O at 2.04 to 2.54 Å. One Li lies 0.41 Å from a 4-fold site of Ga, with 4 O at 1.75 to 1.86 Å. Those two atoms are 3.45 Å apart. Of the host's other atoms, these have drawn together: O–O from 2.95 to 1.48 Å. Of the host's other atoms, these have drawn apart: Ga–O from 1.94 to 2.70 Å.", "relaxation_energy_eV": {"HSE06": 0.95, "DD-r²SCAN": 1.13, "HISS": 1.07, "r²SCAN": 0.81}, "phonon_energy_meV": {"HSE06": 38, "DD-r²SCAN": 39, "HISS": 39, "r²SCAN": 36}, "Huang_Rhys_factor": {"HSE06": 21.0, "DD-r²SCAN": 25.0, "HISS": 24.0, "r²SCAN": 18.0}}], "electron_capture": {"reaction": "In_Ga–Li_Ga(+2) + e⁻ → In_Ga–Li_Ga(+1)", "centre": "attractive", "energy_released_eV": {"HSE06": 3.16, "DD-r²SCAN": 3.81, "HISS": 3.73, "r²SCAN": 2.9}, "barrier_rests_on_an_extended_curve_in": "DD-r²SCAN and HISS", "barrier_on_the_curves_eV": {"HSE06": "not found, as the level stops moving", "r²SCAN": "not found, as too few points count"}, "Marcus's_barrier_eV": {"HSE06": 0.67, "DD-r²SCAN": 0.92, "HISS": 0.83, "r²SCAN": 1.13}, "emitted_light_eV": {"HSE06": 2.2, "DD-r²SCAN": 2.67, "HISS": 2.66, "r²SCAN": 2.09}, "its_width_at_0_K_eV": {"r²SCAN": 0.38}, "doubts_on_the_cross_section": "The coupling along the line is very weak, as it is where symmetry forbids it, so other vibrations, or a band just past the edge, may carry the capture. An attractive centre often captures much faster through its hydrogen-like states.", "direct_multiphonon_cross_section_at_300_K_cm²": {"DD-r²SCAN": 4.8e-23, "HISS": 2.7e-22}, "its_range_among_the_hybrids_in_decades": 0.8, "in_HSE06": {"coupling_eV_per_u½Å": 0.0036, "coupling_taken_at": "In_Ga–Li_Ga(+2)", "Sommerfeld_factor_at_300_K": 15.0}}, "hole_capture": {"reaction": "In_Ga–Li_Ga(+1) + h⁺ → In_Ga–Li_Ga(+2)", "centre": "repulsive", "energy_released_eV": {"HSE06": 1.05, "DD-r²SCAN": 1.74, "HISS": 1.66, "r²SCAN": 0.12}, "barrier_on_the_curves_eV": {"DD-r²SCAN": 0.0, "HISS": 0.02}, "Marcus's_barrier_eV": {"HSE06": 0.01, "DD-r²SCAN": 0.01, "HISS": 0.0, "r²SCAN": 0.17}, "absorbed_light_that_frees_the_carrier_eV": {"HSE06": 2.01, "DD-r²SCAN": 2.87, "HISS": 2.73, "r²SCAN": 0.93}, "doubts_on_the_cross_section": "A point charge overstates the repulsion of so heavy or weakly screened a carrier.", "direct_multiphonon_cross_section_at_300_K_cm²": {"HSE06": 3.9e-21, "DD-r²SCAN": 1e-19, "HISS": 5.9e-20, "r²SCAN": "under 1e-24"}, "its_range_among_the_hybrids_in_decades": 1.4, "in_HSE06": {"coupling_eV_per_u½Å": 0.011, "coupling_taken_at": "In_Ga–Li_Ga(+2)", "Sommerfeld_factor_at_300_K": 1.4e-05, "coefficient_at_300_K_cm³_per_s": 2.3e-14, "cross_section_cm²": {"150 K": 4.1e-23, "450 K": 3.7e-20}, "its_activation_energy_near_300_K_eV": 0.16}}, "agreement_between_methods": {"the_level_lies": {"in the gap's lower half": "HSE06, DD-r²SCAN, HISS and r²SCAN"}, "the_lower_barrier_on_the_curves_is": {"the hole's": "DD-r²SCAN and HISS"}, "the_electron's_capture_is": {"inverted": "HSE06, DD-r²SCAN, HISS and r²SCAN"}, "the_hole's_capture_is": {"not inverted": "HSE06, DD-r²SCAN, HISS and r²SCAN"}, "range_of_λ_among_the_hybrids_as_percent_of_its_mean": 14}, "atoms_in_HSE06": {"orbital_that_takes_the_carrier": "By Löwdin's projections at x = 0.5 and one k-point, which can make like atoms differ, it has 46% on O2 (mostly p), 34% on O1 (mostly p) and 5% on O4 (mostly p), and 1% on the half of the atoms that is furthest from the defect.", "bonds_and_near_distances_that_change_most_Å_from_+2_to_+1": ["O11–Li1 2.344 → 3.189", "Ga3–Li1 2.582 → 3.385", "O10–Li1 2.228 → 2.926", "O2–Li1 2.550 → 1.862", "O2–O1 1.295 → 1.479", "O2–Ga4 2.133 → 1.969"], "columns": "atom | place at x = 0, in Å from the defect's middle | move to x = 1, in Å | moments at x = 0 and 1, in μB | Bader charges likewise", "nearest_atoms": ["In1 | 0.35 1.77 2.59 | 0.00 -0.07 -0.06 | 0.01 0.00 | 2.00 2.00", "Li1 | 0.04 0.29 -1.46 | 0.45 0.12 0.79 | 0.01 0.00 | 0.89 0.88", "O1 | 0.02 -0.94 -0.07 | -0.32 -0.12 0.04 | 0.42 0.00 | -0.43 -0.74", "O2 | 0.49 -0.33 0.97 | -0.04 -0.02 0.06 | 0.51 0.00 | -0.35 -0.76", "O3 | 1.76 0.21 -1.84 | 0.01 0.00 0.00 | 0.01 0.00 | -1.37 -1.38", "O4 | -0.75 1.81 -0.78 | 0.03 0.01 -0.03 | 0.76 0.74 | -0.84 -0.86", "O5 | -1.61 1.70 2.01 | -0.03 0.00 0.04 | 0.03 0.02 | -1.31 -1.32", "Ga1 | 0.54 -2.91 -0.24 | -0.08 0.13 -0.02 | 0.01 0.00 | 1.98 1.98", "O6 | 0.77 3.35 1.32 | -0.02 -0.01 -0.02 | 0.01 0.01 | -1.31 -1.31", "O7 | 2.35 1.67 3.23 | -0.01 -0.02 -0.02 | 0.00 0.00 | -1.33 -1.33", "O8 | 0.24 3.34 4.02 | 0.01 -0.03 -0.02 | 0.00 0.00 | -1.34 -1.34", "O9 | 0.23 0.10 3.92 | 0.00 -0.01 0.02 | 0.00 0.00 | -1.33 -1.33", "Ga2 | -2.87 -1.32 -1.05 | 0.07 0.03 0.04 | 0.00 0.00 | 2.00 2.02", "O10 | -0.19 1.68 -3.19 | 0.02 0.05 -0.01 | 0.14 0.17 | -1.28 -1.25", "O11 | -0.17 -1.26 -3.21 | 0.03 -0.06 -0.07 | 0.00 0.00 | -1.36 -1.34", "Ga3 | -1.19 0.19 -3.73 | 0.08 0.00 0.09 | 0.00 0.00 | 1.96 1.98", "Ga4 | 0.36 -1.52 2.73 | -0.01 0.03 -0.10 | 0.01 0.00 | 2.04 2.05", "O12 | 3.16 -1.33 0.17 | 0.03 0.00 -0.01 | 0.00 0.00 | -1.34 -1.34"]}, "curves_in_HSE06": {"columns": "x | Q in u½Å | the cell's energy in eV above its own minimum, of In_Ga–Li_Ga(+2) | of In_Ga–Li_Ga(+1). Brackets mark a point that the curve leaves out, as one charge's electrons are changing their state there or before it, and a dash one that wasn't obtained.", "points": ["-0.85 | -3.36 | 2.616 | 3.836", "-0.65 | -2.56 | 1.424 | 2.457", "-0.44 | -1.76 | 0.626 | 1.522", "-0.24 | -0.97 | 0.175 | 0.954", "0.00 | 0.00 | 0.000 | 0.657", "0.12 | 0.49 | 0.038 | 0.639", "0.25 | 0.99 | 0.140 | 0.642", "0.38 | 1.48 | 0.288 | 0.592", "0.50 | 1.98 | 0.467 | 0.463", "0.62 | 2.47 | 0.665 | 0.289", "0.75 | 2.96 | 0.877 | 0.141", "0.88 | 3.46 | 1.093 | 0.038", "1.00 | 3.95 | (1.292) | 0.000", "1.24 | 4.91 | (1.613) | 0.178", "1.44 | 5.69 | – | 0.617", "1.65 | 6.52 | – | 1.395", "1.88 | 7.44 | – | 2.559"]}, "host_crystal": {"primitive_cell_Å": ["0.0000 3.0398 0.0000", "-1.3888 0.0000 5.6410", "6.1283 -1.5199 0.0022"], "supercell_matrix": [[-2, -2, -1], [-4, 1, 0], [1, -1, -2]], "nearest_image_Å": 12.6, "means_over_directions_in_r²SCAN": {"optical_permittivity": 3.78, "static_permittivity": 11.0, "mean_longitudinal_optical_phonon_meV": 80}, "masses_of_one_band_and_valley_in_HSE06": {"electron": {"density_of_states": 0.27, "harmonic_mean": 0.27}, "hole": {"density_of_states": 3.7, "harmonic_mean": 3.6}}}, "notes_on_the_results": {"notes_with_values_in_HSE06_unless_they_name_another_method": ["In In_Ga–Li_Ga(+2), Li has left its site.", "The search for starts, in HSE06 or r²SCAN, met a state well under its own lowest In_Ga–Li_Ga(+2), at this charge or another, in which the host had rearranged further or another defect had formed. That state wasn't taken as a start.", "In_Ga–Li_Ga(+1) is never the lowest charge (a negative U), by at least 0.07 eV: +2 and 0 are equal at 0.98 eV from the valence band's edge.", "The search for starts, in HSE06 or r²SCAN, met a state a little under its own lowest In_Ga–Li_Ga(+1), at this charge or another, in which the host had rearranged further or another defect had formed. That state wasn't taken as a start.", "In the search for starts In_Ga–Li_Ga(+1) had another spin within 0.1 eV, so its spin is undecided.", "In r²SCAN the search's lowest In_Ga–Li_Ga(+1) had a net spin of 3 μB, but that method's values here are at HSE06's spin.", "In the search for starts this pair at +1 lay above its separated parts at every Fermi level, so there it isn't bound, and would last only while they can't move.", "In HSE06 the level stops moving along the line before it reaches the conduction band. An excited state, which an extended curve may follow, or other motions could still take it there, so this doesn't show that electrons are captured slowly.", "In HSE06 the carrier moves to other atoms on the way to the conduction band, and the curves follow it. Its first orbital might still reach the band.", "In HSE06, DD-r²SCAN, HISS and r²SCAN an atom moves by over 0.6 Å, so one straight vibration describes the change only roughly.", "In DD-r²SCAN and HISS the carrier changes its orbital on the defect between the minima. The curves keep to one orbital, so barriers beyond that change are less sure."]}, "run_times": ["HSE06 relaxation and search for lower electronic states in our DFT code, 3 runs (170 atoms): 35 to 55 s each on one H100.", "HSE06 in our DFT code: both charges' relaxations, the points of both curves, and the searches for lower electronic states (170 atoms): 333 s on one H100.", "HSE06 relaxation of the perfect supercell, and band edges in the primitive cell, in our DFT code (170 atoms): 19 s on one H200.", "HSE06 electron–phonon couplings with the band edges in our DFT code (170 atoms): 200 s on one H100.", "DD-r²SCAN in our DFT code: both charges' relaxations, the points of both curves, and the searches for lower electronic states (170 atoms): 458 s on one H100.", "DD-r²SCAN relaxation of the perfect supercell, and band edges in the primitive cell, in our DFT code (170 atoms): 17 s on one H200.", "HISS in our DFT code: both charges' relaxations, the points of both curves, and the searches for lower electronic states (170 atoms): 421 s on one H100.", "HISS relaxation of the perfect supercell, and band edges in the primitive cell, in our DFT code (170 atoms): 51 s on one H200.", "r²SCAN in our DFT code: both charges' relaxations, the points of both curves, and the searches for lower electronic states (170 atoms): 3,273 s on 32 vCPUs (Intel Xeon Platinum 8175M).", "r²SCAN relaxation of the perfect supercell, and band edges in the primitive cell, in our DFT code (170 atoms): 20 s on 32 vCPUs (AMD EPYC)."]}